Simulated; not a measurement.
{"formula": "Ga3AlN4", "space_group": "Cm", "property": "barrier to an ion's migration", "of": {"ion": "N", "charge": -3, "mechanism": "vacancy", "path": "the easiest"}, "method": {"name": "r²SCAN in a supercell, on paths from nudged elastic bands in the learned potential PET-MAD", "program": "The DFT code, with UPET 0.3.1 and ASE 3.30 for the paths"}, "notes": ["The barrier is the least energy, above the lowest form of one isolated vacancy, at which the hops that were found join into an endless path. The energy to make the vacancy, its binding to other defects, and zero-point motion are left out.", "The supercell has 72 atoms and repeats every 9.5 Å, with the crystal's lattice held. The vacancy is made by removing N³⁻, against a uniform background charge, so no polaron goes with it. A real vacancy may take a lower charge than that.", "The potential's own values come from structures that the learned potential PET-MAD relaxed and DFT didn't. The potential was trained on r²SCAN, and has no notion of charge.", "The limiting hop is that of DFT's path, and needn't be the one that sets the potential's own barrier.", "An element's sites are numbered in the order in which the structure lists them.", "Fixed settings of the search for hops, unless a run says otherwise: BFGS relaxes the defect's forms to 0.015 eV/Å or for 150 steps, whichever comes first. A band starts with 5 to 9 images between its ends, and has springs of 1 eV/Å² and the improved tangent. FIRE moves it to 0.3 eV/Å or for 25 steps, and then, with its top image climbing and looser limits for the others, to 0.04 eV/Å or for 80 steps. A band that passes a resting place is split there. A top image that hasn't settled is then moved on its own, by BFGS. A hop is given up if its ends relax to other places, if over 0.12 eV/Å is left on its top image, or if an atom jumps over 2.2 Å between images. In a larger cell BFGS relaxes each form and saddle to 0.01 eV/Å or for 110 steps, with a saddle kept from moving along its band. Any band still running 120 minutes into the search is stopped, and so is any relaxation at 180 minutes.", "Fixed settings of DFT's correction of a hop: it takes up to 10 quasi-Newton steps, which start from the potential's force constants and move no atom over 0.2 Å. They end once the next is predicted to change the energy by under 0.02 eV, or 0.06 after the last that is allowed, and that change is added. A saddle whose first forces reach 0.15 eV/Å (rms) is also tested by a step off it, if any step is left.", "The remaining notes are on the crystal's structure and ground state.", "The gap in r²SCAN is typically 20 to 30% too narrow, by our tests."], "caution": "Some of these results are doubtful; see the notes after them.", "structure": {"cell": {"a": 11.647, "b": 3.164, "c": 5.477, "beta": 118.05}, "sites": [["Ga", "2a", 0, 0, 0], ["Ga", "2a", 0.2487, 0, 0.5817], ["Ga", "2a", 0.498, 0, 0.4964], ["Al", "2a", 0.7482, 0, 0.0808], ["N", "2a", 0.1908, 0, 0.1837], ["N", "2a", 0.4379, 0, 0.7712], ["N", "2a", 0.6879, 0, 0.6937], ["N", "2a", 0.9332, 0, 0.2651]], "relaxed_in": "r²SCAN", "starting_structure": "an ordered model of a disordered alloy, made by putting other elements into a structure from the Materials Project or the Crystallography Open Database and relaxing it with the learned potential PET-OMat"}, "values": {"barrier_eV": 2.69, "path_crosses_the_crystal": "along b", "hops_calculated_in_DFT": [{"between": "N2 and N4", "length_Å": 3.16, "direction": "along ⟨011⟩", "saddle_above_the_lowest_form_eV": 2.69}, {"between": "N2 and N4", "length_Å": 3.17, "direction": "along ⟨011⟩", "saddle_above_the_lowest_form_eV": 2.71}, {"between": "N2 and N2", "length_Å": 3.16, "direction": "along b", "saddle_above_the_lowest_form_eV": 2.73}, {"between": "N2 and N1", "length_Å": 3.17, "saddle_above_the_lowest_form_eV": 3.24}, {"between": "N3 and N3", "length_Å": 3.16, "direction": "along b", "saddle_above_the_lowest_form_eV": 3.27}, {"between": "N3 and N1", "length_Å": 3.1, "direction": "along ⟨011⟩", "saddle_above_the_lowest_form_eV": 3.29}, {"between": "N4 and N4", "length_Å": 3.16, "direction": "along b", "saddle_above_the_lowest_form_eV": 3.34}, {"between": "N3 and N1", "length_Å": 3.22, "direction": "along ⟨011⟩", "saddle_above_the_lowest_form_eV": 3.38}, {"between": "N2 and N3", "length_Å": 3.16, "saddle_above_the_lowest_form_eV": 3.41}, {"between": "N4 and N3", "length_Å": 3.2, "saddle_above_the_lowest_form_eV": 3.51}, {"between": "N4 and N1", "length_Å": 3.08, "saddle_above_the_lowest_form_eV": 3.7}, {"between": "N1 and N1", "length_Å": 3.16, "direction": "along b", "saddle_above_the_lowest_form_eV": 4.08}], "energy_above_the_lowest_form_eV": {"N2": 0.0, "N4": 0.33, "N3": 0.47, "N1": 0.94}, "neighbours_of_the_moving_ion": {"at_the_limiting_saddle": "1 Ga at 1.84 Å, 2 more Ga at 2.25 to 2.28 Å and 1 Al at 2.29 Å", "nearest_other_atom_there": "Ga at 2.33 Å", "nearest_Ga_there_had_they_not_moved": "1.60 Å", "nearest_Ga_when_it_is_on_its_lattice_site": "3 at 1.94 Å"}, "by_the_learned_potential_alone": {"barrier_without_size_correction_eV": 4.37, "energies_along_the_limiting_hop_without_size_correction_eV": [0.0, 1.18, 3.16, 4.67, 3.54, 1.8, 0.55], "limiting_hop_bows_by_Å": 0.4}}, "ground_state": {"method": "r²SCAN", "program": "dft", "energy_above_hull_meV_per_atom": 4, "magnetic_order": "none"}, "notes_on_the_results": {"notes": ["As the potential relaxes it in this supercell, without DFT, the vacancy is lowest at N2. It is 0.55 eV higher at N4, 0.58 eV higher at N3 and 1.20 eV higher at N1.", "The barrier isn't corrected for the strain between the defect and its periodic copies, which is often worth 0.1 eV. The potential's correction, from a cell of 288 atoms (14.0 Å), wasn't applied, since the potential is too far from r²SCAN here. By a sum over point charges, the charge's interaction with its copies makes the barrier too high by about 1.5 eV divided by the static permittivity, which wasn't calculated.", "On the potential's vacancy and saddle, r²SCAN found forces of 0.61 eV/Å (rms). Relaxing them in r²SCAN moved atoms by up to 0.49 Å. That took 4 steps for the vacancy and 7 steps for the saddle.", "By the potential alone, on structures that it relaxed and with its size corrections, joining hops into one network in the bc plane takes 0.27 eV more than its own easiest path.", "Joining hops into one network in all three directions takes 3.41 eV, by a calculation that rests partly on structures which only the potential relaxed.", "The saddle that limits the potential's easiest path in the larger cell lies there at 4.04 eV, against 4.37 eV in the supercell, so the cell's size may matter more than usual. The potential's own barrier is rough, as any over 3 eV is, since a potential learns few cells that are so squeezed.", "In the supercell the potential has 4.37 eV for the saddle that limits its own easiest path, and on the same structures, with no atom moved, a second potential, PET-OMat, has 3.70 eV.", "The search follows a limited number of forms and hops, and can miss a lower path. Of 24 candidate hops, 17 were followed to a saddle."]}, "run_times": {"this_property": ["The learned potential PET-MAD, relaxations and nudged elastic bands for a vacancy's hops (71 atoms, at least 17 paths, minima and saddles relaxed again with 287 atoms): 17 min on 16 vCPUs (AMD EPYC).", "The learned potential PET-MAD, finite-difference Hessian to precondition DFT's steps, 16 runs (71 atoms): 38 to 76 s each on 4 vCPUs, summing to 13 min.", "r²SCAN single point, 127 runs (71 atoms, 1 k-point, charged cell): 12 to 27 s each on 4 vCPUs (AMD EPYC), summing to 34 min.", "Together these used 7.7 vCPU-hours."]}}